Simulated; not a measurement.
{"material": "Pb(111) on NiSi(111) (MnP structure)", "family": "metal films on silicides and a germanide", "design": {"metal": "Pb(111)", "substrate": "NiSi(111)"}, "interface": "Pb(111) on NiSi(111) (MnP structure)", "metal_structure": "fcc", "model": "A clean film on a clean face, at 0 K. It is strained to a common cell with at least six of its atoms to a layer, and never to a smaller one or a multiple of that, even where the two lattices match, so it usually meets the face at many different sites. The work of adhesion is the work to part them, or twice the metal's surface energy if that is less. The contact angle follows from it by the Young–Dupré equation.", "method": "r²SCAN+rVV10 with PAW at 450 eV, in the DFT code. The learned potential PET-MAD searched for the face's reconstruction and the film's placing, and DFT relaxed the lowest that it found, with the ceramic's lower half held and the film's outer layers rigid. There is no dipole correction. Each material's crystal and surface energy, and an insulator's band edges, were calculated once beforehand, and aren't among this design's timed runs.", "check_against_measurements": {"summary": "No measurement of wetting was found for these crystals, so the values are unchecked. On insulating oxides and halides, the same method's changes were 0.73 J/m² off, against 0.84 for predicting none.", "properties": {}}, "work_of_adhesion_J_per_m2": 0.93, "work_to_part_J_per_m2": 1.45, "work_to_part_before_sides_relax_J_per_m2": 1.71, "work_to_part_by_PET_MAD_J_per_m2": 1.23, "given_back_as_sides_relax_J_per_m2": {"film": 0.16, "ceramic": 0.1}, "contact_angle_degrees": 0, "metal_surface_energy_J_per_m2": 0.47, "ceramic_surface_energy_mean_of_both_faces_J_per_m2": 2.08, "first_layer_above_highest_ceramic_atom_angstrom": 1.84, "first_layer_to_nearest_ceramic_atom": {"Pb–Ni": {"least_angstrom": 2.69, "mean_angstrom": 2.83, "film_atoms": 7, "film_atoms_near_the_least": 7, "near_means_within_angstrom": 0.35}, "Pb–Si": {"least_angstrom": 2.8, "mean_angstrom": 3.0, "film_atoms": 7, "film_atoms_near_the_least": 6, "near_means_within_angstrom": 0.35}}, "in_the_top_angstrom_of_a_cell_of_the_bare_face": "3 Ni and 4 Si", "area_angstrom2": 75.8, "film_principal_strains": [0.0345, -0.0151], "angle_as_laid_between_film_shortest_in_plane_bond_and_face_shortest_repeat_degrees": 29.5, "k_mesh": [4, 2, 1], "crystals": ["NiSi is indexed in Pnma, with a = 5.106 Å, b = 3.337 Å, c = 5.549 Å, as DFT relaxed it. It started from the Crystallography Open Database's entry 2300558, which PET-MAD relaxed first."], "structure_relaxed_by_PET_MAD": {"cell_angstrom": [[6.1, 0.0, 0.0], [2.45, 12.424, 0.0], [0.0, 0.0, 30.769]], "elements": ["Ni", "Ni", "Si", "Si", "Ni", "Ni", "Si", "Si", "Si", "Si", "Ni", "Ni", "Si", "Si", "Ni", "Ni", "Ni", "Ni", "Si", "Si", "Ni", "Ni", "Si", "Si", "Si", "Si", "Ni", "Ni", "Si", "Si", "Ni", "Ni", "Ni", "Ni", "Si", "Si", "Ni", "Ni", "Si", "Si", "Si", "Si", "Ni", "Ni", "Si", "Si", "Ni", "Ni", "Ni", "Ni", "Si", "Si", "Ni", "Ni", "Si", "Si", "Si", "Si", "Ni", "Ni", "Si", "Si", "Ni", "Ni", "Pb", "Pb", "Pb", "Pb", "Pb", "Pb", "Pb", "Pb", "Pb", "Pb", "Pb", "Pb", "Pb", "Pb", "Pb", "Pb", "Pb", "Pb", "Pb", "Pb", "Pb", "Pb", "Pb", "Pb", "Pb", "Pb", "Pb", "Pb"], "positions_angstrom": [[2.538, 3.434, 5.5], [6.813, 9.646, 5.5], [6.475, 2.966, 5.784], [4.65, 9.179, 5.784], [4.787, 4.543, 6.157], [2.962, 10.755, 6.157], [6.351, 6.2, 6.136], [4.526, 12.412, 6.136], [2.616, 5.547, 6.048], [6.89, 11.759, 6.048], [6.001, 0.843, 6.418], [4.176, 7.055, 6.418], [4.192, 2.265, 6.472], [2.367, 8.477, 6.472], [1.982, 1.948, 7.347], [6.257, 8.16, 7.347], [1.037, 4.431, 7.529], [5.311, 10.644, 7.529], [4.9, 4.106, 8.31], [3.075, 10.318, 8.31], [3.174, 5.622, 8.47], [7.448, 11.834, 8.47], [0.301, 1.17, 8.656], [4.575, 7.382, 8.656], [2.752, 0.187, 8.691], [7.027, 6.4, 8.691], [4.16, 1.95, 8.837], [2.335, 8.162, 8.837], [2.442, 3.48, 9.061], [6.717, 9.692, 9.061], [6.302, 3.158, 9.784], [4.477, 9.371, 9.784], [5.326, 5.639, 10.067], [3.499, 11.855, 10.062], [3.076, 5.342, 10.772], [7.355, 11.565, 10.771], [3.188, 0.658, 11.0], [1.359, 6.862, 10.992], [4.599, 2.414, 11.141], [2.769, 8.618, 11.144], [0.945, 1.422, 11.2], [5.212, 7.627, 11.199], [2.35, 3.182, 11.357], [6.617, 9.393, 11.343], [6.736, 4.7, 11.573], [4.92, 10.925, 11.542], [4.485, 4.41, 12.294], [2.664, 10.618, 12.292], [5.347, 0.666, 12.544], [3.517, 6.867, 12.539], [3.155, 0.373, 13.369], [1.296, 6.59, 13.328], [1.367, 1.84, 13.47], [5.636, 8.037, 13.454], [2.874, 3.467, 13.746], [7.196, 9.609, 13.658], [5.176, 2.633, 13.691], [3.426, 8.844, 13.715], [6.718, 4.336, 13.82], [4.951, 10.536, 13.756], [4.98, 5.906, 14.065], [3.238, 12.121, 13.999], [2.81, 5.542, 14.644], [7.163, 11.661, 14.583], [9.233, 14.819, 16.196], [12.258, 13.125, 16.634], [9.115, 11.269, 16.695], [9.123, 18.214, 16.451], [12.238, 16.508, 16.721], [14.647, 22.002, 16.336], [11.765, 20.151, 16.442], [11.125, 14.8, 19.557], [8.174, 13.097, 19.452], [11.377, 11.246, 19.51], [10.998, 18.359, 19.5], [14.153, 16.618, 19.528], [10.763, 21.858, 19.508], [13.9, 20.135, 19.459], [13.197, 14.696, 22.408], [10.233, 12.921, 22.408], [7.268, 11.146, 22.408], [13.025, 18.245, 22.408], [10.061, 16.47, 22.408], [12.854, 21.795, 22.408], [9.89, 20.02, 22.408], [9.13, 14.696, 25.268], [12.266, 12.921, 25.268], [9.302, 11.146, 25.268], [8.959, 18.245, 25.268], [12.094, 16.47, 25.268], [14.887, 21.795, 25.268], [11.923, 20.02, 25.268]]}, "structure_relaxed_by_DFT": {"cell_angstrom": [[6.1, 0.0, 0.0], [2.45, 12.424, 0.0], [0.0, 0.0, 30.769]], "elements": ["Ni", "Ni", "Si", "Si", "Ni", "Ni", "Si", "Si", "Si", "Si", "Ni", "Ni", "Si", "Si", "Ni", "Ni", "Ni", "Ni", "Si", "Si", "Ni", "Ni", "Si", "Si", "Si", "Si", "Ni", "Ni", "Si", "Si", "Ni", "Ni", "Ni", "Ni", "Si", "Si", "Ni", "Ni", "Si", "Si", "Si", "Si", "Ni", "Ni", "Si", "Si", "Ni", "Ni", "Ni", "Ni", "Si", "Si", "Ni", "Ni", "Si", "Si", "Si", "Si", "Ni", "Ni", "Si", "Si", "Ni", "Ni", "Pb", "Pb", "Pb", "Pb", "Pb", "Pb", "Pb", "Pb", "Pb", "Pb", "Pb", "Pb", "Pb", "Pb", "Pb", "Pb", "Pb", "Pb", "Pb", "Pb", "Pb", "Pb", "Pb", "Pb", "Pb", "Pb", "Pb", "Pb"], "positions_angstrom": [[2.538, 3.434, 5.5], [6.813, 9.646, 5.5], [6.475, 2.966, 5.784], [4.65, 9.179, 5.784], [4.787, 4.543, 6.157], [2.962, 10.755, 6.157], [6.351, 6.2, 6.136], [4.526, 12.412, 6.136], [2.616, 5.547, 6.048], [6.89, 11.759, 6.048], [6.001, 0.843, 6.418], [4.176, 7.055, 6.418], [4.192, 2.265, 6.472], [2.367, 8.477, 6.472], [1.982, 1.948, 7.347], [6.257, 8.16, 7.347], [1.037, 4.431, 7.529], [5.311, 10.644, 7.529], [4.9, 4.106, 8.31], [3.075, 10.318, 8.31], [3.174, 5.622, 8.47], [7.448, 11.834, 8.47], [0.301, 1.17, 8.656], [4.575, 7.382, 8.656], [2.752, 0.187, 8.691], [7.027, 6.4, 8.691], [4.16, 1.95, 8.837], [2.335, 8.162, 8.837], [2.442, 3.48, 9.061], [6.717, 9.692, 9.061], [6.302, 3.158, 9.784], [4.477, 9.371, 9.784], [5.328, 5.634, 10.054], [3.499, 11.848, 10.064], [3.07, 5.34, 10.767], [7.342, 11.557, 10.771], [3.172, 0.652, 11.016], [1.351, 6.86, 10.996], [4.586, 2.414, 11.129], [2.762, 8.627, 11.14], [0.93, 1.417, 11.194], [5.202, 7.618, 11.191], [2.336, 3.177, 11.354], [6.608, 9.384, 11.332], [6.727, 4.698, 11.563], [4.902, 10.91, 11.553], [4.476, 4.41, 12.287], [2.64, 10.618, 12.314], [5.322, 0.662, 12.526], [3.496, 6.861, 12.526], [3.137, 0.362, 13.39], [1.279, 6.572, 13.332], [1.335, 1.836, 13.454], [5.606, 8.017, 13.434], [2.846, 3.458, 13.708], [7.147, 9.589, 13.651], [5.168, 2.636, 13.682], [3.399, 8.834, 13.715], [6.694, 4.33, 13.785], [4.905, 10.528, 13.757], [4.959, 5.902, 14.064], [3.217, 12.135, 13.993], [2.79, 5.514, 14.638], [7.15, 11.636, 14.563], [9.24, 14.813, 16.217], [12.304, 13.107, 16.638], [9.181, 11.23, 16.643], [9.137, 18.233, 16.421], [12.219, 16.405, 16.665], [14.698, 22.036, 16.357], [11.836, 20.086, 16.429], [11.153, 14.728, 19.54], [8.144, 13.063, 19.377], [11.354, 11.268, 19.446], [10.953, 18.301, 19.377], [14.107, 16.596, 19.464], [10.746, 21.809, 19.381], [13.826, 20.096, 19.516], [13.215, 14.697, 22.26], [10.251, 12.922, 22.26], [7.287, 11.147, 22.26], [13.044, 18.247, 22.26], [10.08, 16.472, 22.26], [12.872, 21.797, 22.26], [9.908, 20.022, 22.26], [9.149, 14.697, 25.12], [12.284, 12.922, 25.12], [9.32, 11.147, 25.12], [8.977, 18.247, 25.12], [12.113, 16.472, 25.12], [14.906, 21.797, 25.12], [11.941, 20.022, 25.12]]}, "work_of_adhesion_is_capped": "The calculated work to part is larger than the metal's own work of cohesion, so the work of adhesion is the latter. The work to part is the interface's, and a margin of under about 0.1 J/m² doesn't settle which would break first.", "notes_on_the_results": {"warnings": ["The ceramic's top, from which the height is taken, is at its highest Ni, and 0.31 Å above the bare face's. Of the atoms in its outer 1 Å, 3 of 6 Ni have risen by 0.11 to 0.31 Å and 1 of 8 Si has sunk by 0.13 Å. The rest have kept their heights within 0.1 Å."]}, "run_times": ["search of a film's placings with PET-MAD (92 atoms): 57 s on 16 vCPUs (AMD EPYC).", "r²SCAN+rVV10 relaxation of a slab, 5 runs (28 to 92 atoms): 22 to 197 s each on 16 vCPUs (AMD EPYC, Intel Xeon)."]}